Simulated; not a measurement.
{"formula": "Pb2MnO2Cl2", "space_group": "C2/m", "property": "magnetic ground state among collinear orders", "method": {"name": "r²SCAN+U+rVV10 (U = 1.7 eV on Mn)", "program": "dft", "known_error": "On oxides and halides with a U in our tests, it told rightly whether a magnet has a net moment or is an antiferromagnet in 158 of 184, missed measured ordered moments by 0.3 μB on average, and gave an order to 10 of 11 that really have none. Its competing phases and elements may have used any of our builds. Put on one zero, their energies agreed within 0.13 meV per atom in nine of ten, but about one magnetic run in fifty ended in another state."}, "notes": ["The moments are spins alone, and a site's is that within a sphere whose radius is about 0.4 of its atom's shortest bond.", "The values with spin–orbit coupling rest on a further run, with no atom moved and the spins started along c. All the others leave it out.", "In our tests on oxides, the gap in r²SCAN with a U missed measured ones by 0.5 eV on average, and was about as often too wide as too narrow.", "With spin–orbit coupling a gap in r²SCAN+U+rVV10 is usually too narrow, so it needn't be nearer the real one than the gap without."], "caution": "Some of these results are doubtful; see the notes after them.", "values": {"magnetic_order": "antiferromagnetic", "kind_of_order_is_decided_in_this_method": true, "net_moment_μB_per_formula_unit": 0.0, "site_moments_μB": {"Mn": [4.04, -4.04]}, "with_spin_orbit": {"sizes_of_spin_moments_μB": {"Mn": 4.04}}, "without_it_on_the_same_k_points": {"sizes_of_spin_moments_μB": {"Mn": 4.04}}, "list_of_orders": [{"order": "the ground state's order (spins opposed in all of the Mn–Mn pairs at 3.75 Å, half at 6.28 Å and half at 6.89 Å)", "energy_meV_per_magnetic_atom": -3.9}, {"order": "spins opposed in none of the Mn–Mn pairs at 3.75 Å, none at 6.28 Å and all at 6.89 Å", "energy_meV_per_magnetic_atom": -1.3}, {"order": "spins opposed in none of the Mn–Mn pairs at 3.75 Å, all at 6.28 Å and all at 6.89 Å", "energy_meV_per_magnetic_atom": -1.1}, {"order": "spins opposed in none of the Mn–Mn pairs at 3.75 Å, all at 6.28 Å and none at 6.89 Å", "energy_meV_per_magnetic_atom": -0.6}, {"order": "parallel spins", "energy_meV_per_magnetic_atom": 0}]}, "structure": {"cell": {"a": 11.984, "b": 3.754, "c": 7.594, "beta": 123.05}, "sites": [["Pb", "4i", 0.1847, 0, 0.7578], ["Mn", "2a", 0, 0, 0], ["O", "4i", 0.1876, 0, 0.0649], ["Cl", "4i", 0.4338, 0, 0.712]], "relaxed_in": "r²SCAN+U+rVV10 (U = 1.7 eV on Mn)", "starting_structure": "a calculated one from the Open Quantum Materials Database"}, "ground_state": {"method": "r²SCAN+U+rVV10", "program": "dft", "energy_above_hull_meV_per_atom": 0}, "notes_on_the_results": {"notes": ["By their coarse meshes of k-points, the list's energies can be several meV off.", "Spins are opposed in all of the Mn–Mn pairs at 3.75 Å. The spins form alternating (1 1 −1) layers, 3.4 Å apart.", "This is the lowest state found from five collinear starts. The list's distances and energies, per Mn, are from rougher runs with fewer k-points, on the structure relaxed from parallel spins. With the two compared states relaxed and with the full k-points, this state lies 4.0 meV per Mn below parallel spins."]}}